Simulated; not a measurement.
{"formula": "Na4HgPt3O8", "space_group": "C2/m", "property": "Bader charges", "method": {"name": "r²SCAN, with Bader's analysis of the density", "program": "our DFT code", "known_error": "In our tests on over 100 crystals, our DFT code's and VASP's mean charges of an element differed by 0.01 e in the median, and by about 0.3 e at most, in perchlorates, where our DFT code's match a calculation with all the electrons."}, "notes": ["Sites are numbered by element in the order of the structure's list, and are given only where an element's atoms differ by 0.05 e or more.", "A Bader charge is not an oxidation state: in a salt it's usually smaller, and in an alloy it also counts how the atoms share the space.", "Our own script averages the atoms' charges, and gives any maximum of the density on a bond between two like atoms of a non-metal or metalloid to those atoms.", "The values leave out spin–orbit coupling.", "The remaining notes are on the crystal's structure and ground state.", "In our tests on compounds of Rh, Ir, Pd, Pt or Au with oxygen or a halogen, the gap in r²SCAN was typically 30 to 50% narrower than HSE06's, which may itself be too wide."], "values": {"mean_charges_e": {"Na": 0.88, "Hg": 0.87, "Pt": 1.29, "O": -1.03}, "charges_of_unlike_sites_e": {"Pt1": 0.81, "Pt2": 1.53, "O1": -1.06, "O2": -1.05, "O3": -1.0}, "mean_basin_volumes_Å3": {"Na": 8.1, "Hg": 19.9, "Pt": 15.4, "O": 12.6}}, "structure": {"cell": {"a": 11.664, "b": 6.305, "c": 6.042, "beta": 116.27}, "sites": [["Na", "2a", 0, 0, 0], ["Na", "2b", 0, 0.5, 0], ["Na", "4f", 0.25, 0.25, 0.5], ["Hg", "2c", 0, 0, 0.5], ["Pt", "2d", 0, 0.5, 0.5], ["Pt", "4e", 0.25, 0.25, 0], ["O", "4i", 0.2113, 0, 0.1743], ["O", "4i", 0.2621, 0, 0.7954], ["O", "8j", 0.0593, 0.277, 0.7688]], "relaxed_in": "r²SCAN", "starting_structure": "a calculated one from the Alexandria database"}, "ground_state": {"method": "r²SCAN", "program": "our DFT code", "energy_above_hull_meV_per_atom": 62, "magnetic_order": "none"}, "run_times": {"this_property": ["Our DFT code, r²SCAN single point with Bader charges (16 atoms, 192 k-points): 12 s on 16 vCPUs (Intel Xeon)."]}}